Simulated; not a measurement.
{"formula": "Ca3Co(SeO3)4", "space_group": "I4_1/a", "property": "orbital make-up of the electronic states", "method": {"name": "r²SCAN+U (U = 2.3 eV on Co), with Löwdin's projections of the states", "program": "our DFT code", "known_error": "In our tests on eleven compounds of Cr to Ni, VASP's U, which acts on other orbitals than our DFT code's, gave the d states 1 to 9 points more of the valence edge, in one made the lowest empty state another band's, and moved the d states' centre up by up to 0.4 eV and the anion's p down by up to 0.6 in the five where those were compared, while another choice of orbitals often changes a share by 10 to 60% of itself."}, "notes": ["Our DFT code projects the states on free atoms' orbitals, made orthogonal by Löwdin's method, and our own script averages over energy, so counts and shares are approximate.", "A shell's centre is the mean energy of the middle 80% of its filled states, over all its element's atoms, and its marks are the means around their 10% and 90% points. Its count includes its share of the bonds, so a formally empty shell has one too.", "What a shell has below the lowest energy that is counted, as in the 2s bands of N, O and F, is left out, so its count can be short.", "Energies are from the valence-band top, and states are counted down to −12 eV. A shell may have gaps between its marks, so its centre is a mean and needn't be a level. Weight in a distant band can pull a mark far out, and the centre too.", "The U lowers the filled states of the shell that it acts on and raises the empty ones, so these figures depend on its size.", "The shares of the highest filled and the lowest empty state are means over any states that are degenerate with them. Those within 0.3 eV can differ, since a flatter band nearby can outweigh that state.", "The rest of the states lies in shells that aren't named, such as most elements' outer s, or in no orbital, as between the atoms. Most metals' empty p shells aren't projected on, so their neighbours' counts and shares take in part of that weight.", "The empty d shell of Ca is projected on for the shares, and not for the counts.", "The d shell of Ca is wide enough to take in part of the neighbours' states, so its weight in the filled states can be too high.", "These states are calculated without spin–orbit coupling, which would split Se 4p.", "The remaining notes are on the crystal's structure and ground state.", "In our tests on oxides, the gap in r²SCAN with a U missed measured ones by 0.5 eV on average, and was about as often too wide as too narrow.", "r²SCAN+U can choose the wrong magnetic order, or give one to a crystal that really has none."], "caution": "The crystal's structure or ground state is in some doubt; see the notes after the results.", "structure": {"origin_choice": 2, "cell": {"a": 7.589, "c": 22.575}, "sites": [["Ca", "4a", 0, 0.25, 0.125], ["Ca", "8e", 0, 0.25, 0.3009], ["Co", "4b", 0, 0.25, 0.625], ["Se", "16f", 0.1689, 0.0703, 0.4414], ["O", "16f", 0.0825, 0.446, 0.8752], ["O", "16f", 0.0991, 0.0599, 0.6746], ["O", "16f", 0.1283, 0.3948, 0.0306]], "relaxed_in": "r²SCAN+U (U = 2.3 eV on Co)", "starting_structure": "a calculated one from the Materials Project"}, "values": {"filled_shells": {"Co 3d": {"electrons_per_atom": 7.2, "centre_eV": -2.56, "lower_mark_eV": -5.3, "upper_mark_eV": -0.4}, "Se 4p": {"electrons_per_atom": 2.1, "centre_eV": -5.14, "lower_mark_eV": -6.6, "upper_mark_eV": -1.5}, "O 2p": {"electrons_per_atom": 5.0, "centre_eV": -2.94, "lower_mark_eV": -6.1, "upper_mark_eV": -1.1}}, "shares_within_0.3_eV_of_the_valence_band_top_percent": {"Co 3d": 57, "O 2p": 38, "Se 4p": 1, "Ca 3d": 1, "the rest": 3}, "shares_within_0.3_eV_of_the_conduction_band_bottom_percent": {"Co 3d": 71, "O 2p": 10, "Se 4p": 9, "Ca 3d": 1, "the rest": 9}, "shares_of_the_highest_filled_state_percent": {"Co 3d": 52, "O 2p": 42, "Se 4p": 2, "Ca 3d": 1, "the rest": 3}, "shares_of_the_lowest_empty_state_percent": {"Co 3d": 60, "Se 4p": 18, "O 2p": 10, "Ca 3d": 2, "the rest": 10}, "other_spins_edge_below_the_valence_band_top_eV": 0.55, "other_spins_edge_above_the_conduction_band_bottom_eV": 0.53, "top_and_bottom_have_opposite_spins": false}, "ground_state": {"method": "r²SCAN+U", "program": "our DFT code", "energy_above_hull_meV_per_atom": 0, "magnetic_order": "ferromagnetic", "kind_of_order_is_decided_in_this_method": false}, "notes_on_the_results": {"notes": ["The remaining notes are on the crystal's structure and ground state.", "The magnetic order is undecided, since the lowest states are too close to rank with confidence.", "The gap depends on the order: in r²SCAN+U and on the same k-points, another state, with opposed spins and no net moment, has a gap that is 0.06 eV wider.", "The electrons with a U may settle in several states, and this is the lowest that a search found in this cell."]}, "run_times": {"this_property": ["Our DFT code, r²SCAN+U single point with density of states, 2 runs (40 atoms, 4×4×4 k-mesh, 8×8×8 k-mesh for the density of states, spin-polarised): 4.5 to 5.6 min each on 16 vCPUs (AMD EPYC).", "Of these, the runs added for the analysis of the shells (methods run: r²SCAN+U) used 89 vCPU-minutes.", "Of these, the runs added for the analysis of the band edges (methods run: r²SCAN+U) used 73 vCPU-minutes.", "A calculation may also rest on runs that weren't added for it."]}}